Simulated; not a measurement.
{"formula": "Ti3Cr2Si3", "space_group": "P6_3/mcm", "property": "relaxed structure and formation energy", "method": {"name": "r²SCAN", "program": "dft", "known_error": "On magnetic metals in our tests, it missed measured formation enthalpies by 0.08 eV per atom and volumes by 2% on average. Its competing phases and elements may have used any of our builds. Put on one zero, their energies agreed within 0.13 meV per atom in nine of ten, but about one magnetic run in fifty ended in another state."}, "notes": ["A learned potential took the relaxation's first steps, and DFT finished it. No distortion of lower symmetry was looked for, except any that an order of spins or orbitals brings, so the crystal may be unstable against one.", "The hull is built from a list of measured and predicted phases of these elements, in the same method. Most of those were relaxed by a learned potential and then loosely by DFT, which in a few left the potential's cell as it was.", "In our tests the cohesive energies of 22 transition metals missed by 0.4 eV per atom on average, and a compound carries its elements' errors in proportion.", "The states at the Fermi level are averaged over about 0.1 eV.", "The formation energy is relative to ω-Ti (lower in r²SCAN than its usual form), antiferromagnetic bcc Cr and diamond Si.", "Our list of phases has no other structure of this formula, so none was compared.", "r²SCAN puts the magnetic metals Cr, Fe and Co too low in energy beside many of their compounds, so one that has been made can seem unstable, most of all where that element is among its competing phases. In our tests, the formation energies of CoSb, Co₂P, Zr₂Co, HfCo₂, FeGe, FeSi and Cr₃Si lay about 0.1 to 0.2 eV per atom above measured ones, but those of Pt's alloys with Cr or Fe (CrPt₃, FePt, FePt₃ and Fe₃Pt) lay about as far below.", "r²SCAN can give a metal moments that are too large, or that the real one lacks, and can choose the wrong order."], "values": {"formation_energy_eV_per_atom": -0.621, "energy_above_hull_meV_per_atom": 0, "cohesive_energy_eV_per_atom": 5.0, "band_gap_eV": 0.0, "states_at_fermi_level_per_eV_per_atom": 0.58, "unenhanced_sommerfeld_coefficient_mJ_per_K2_per_mol_of_atoms": 1.36, "density_g_per_cm3": 5.04, "volume_Å3_per_atom": 13.68, "magnetic_order": "antiferromagnetic", "kind_of_order_is_decided_in_this_method": true, "net_moment_μB_per_formula_unit": 0.0, "dimensions_of_bonding": 3, "is_polar": false, "nearest_neighbours_Å": {"Cr–Cr": 2.41, "Cr–Si": 2.51, "Ti–Si": 2.55}, "neighbours": {"Ti": "5 Si (2 at 2.55, 1 at 2.56 and 2 at 2.68 Å), 6 Ti (4 at 2.98 and 2 at 3.04 Å) and 4 Cr at 3.05 Å", "Cr": "2 Cr at 2.41 Å, 6 Si at 2.51 Å and 6 Ti at 3.05 Å", "Si": "4 Cr at 2.51 Å, 5 Ti (2 at 2.55, 1 at 2.56 and 2 at 2.68 Å) and 2 Si at 2.79 Å"}, "lowest_mixture_of_other_formulas": [{"formula": "TiCrSi", "space_group": "Pnma", "share_of_atoms": 0.635, "formation_energy_eV_per_atom": -0.542, "structure_is_by_analogy": true}, {"formula": "Ti5Si4", "space_group": "P4_12_12", "share_of_atoms": 0.26, "formation_energy_eV_per_atom": -0.819, "structure_is_from": "the Materials Project"}, {"formula": "Ti2Cr4Si5", "space_group": "Ibam", "share_of_atoms": 0.106, "formation_energy_eV_per_atom": -0.484, "structure_is_from": "the Materials Project"}], "energy_above_that_mixture_meV_per_atom": -13}, "structure": {"cell": {"a": 7.237, "c": 4.824}, "sites": [["Ti", "6g", 0.2423, 0, 0.25], ["Cr", "4d", "1/3", "2/3", 0], ["Si", "6g", 0.5965, 0, 0.25]], "relaxed_in": "r²SCAN", "before_relaxation": {"source": "a guess, made by putting other elements into another crystal's structure, and relaxing or resizing it with learned potentials", "space_group": "P6_3/mcm", "cell": {"a": 7.223, "c": 4.846}, "sites": [["Ti", "6g", 0.2422, 0, 0.25], ["Cr", "4d", "1/3", "2/3", 0], ["Si", "6g", 0.5978, 0, 0.25]]}}, "notes_on_the_results": {"notes": ["The relaxed crystal is itself among the listed phases, one built by analogy with a form of Ti₃V₂Si₃."]}, "run_times": {"relaxation_and_ground_state": ["The learned potential PET-OMat, first guess at the structure, which DFT may not use (16 atoms): 13 s on 4 vCPUs (AMD EPYC).", "r²SCAN single point, 9 runs (16 atoms): from 15 s (288 k-points, light settings) to 48 s (288 k-points, spin-polarised, light settings) on 4 vCPUs (AMD EPYC), summing to 4.6 min.", "r²SCAN single point, 13 runs (spin-polarised): from 10 s (16 atoms, 216 k-points, light settings) to 57 s (32 atoms, 144 k-points, light settings) on 16 vCPUs (AMD EPYC), summing to 7.0 min.", "r²SCAN relaxation, 6 runs (16 atoms): from 9 s (216 k-points, 4 steps) to 27 s (200 k-points, spin-polarised, 8 steps) on 16 vCPUs (AMD EPYC), summing to 1.9 min.", "r²SCAN single point (16 atoms, 216 k-points, spin-polarised, light settings): 11 min on 4 vCPUs (AMD EPYC).", "r²SCAN single point with band energies (16 atoms, 490 k-points, bands at 108 k-points, spin-polarised): 37 s on 16 vCPUs (AMD EPYC).", "Together these used 3.6 vCPU-hours."]}}